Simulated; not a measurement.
{"formula": "Ba4B11O20F", "space_group": "Cmc2_1", "property": "the gap in a hybrid made for molecules, with unscreened exchange at long range", "method": {"name": "a long-range corrected hybrid, starting from the crystal as relaxed in r²SCAN", "program": "dft", "settings": {"hybrid": "CAM-B3LYP"}, "run_in": "CAM-B3LYP", "as_run": ["The DFT code calculated the crystal as relaxed in r²SCAN, with no atom moved, in CAM-B3LYP, which has 19% exact exchange at short range and 65% at long range, with parameters fitted to molecules."], "in_general": "CAM-B3LYP (Yanai et al., 2004) and LC-ωPBE (Vydrov and Scuseria, 2006) lack a crystal's screening. Spin–orbit coupling and zero-point motion are left out. Allowing for those, in our tests CAM-B3LYP's gaps were 1 to 3 eV too wide in semiconductors and main-group oxides, and LC-ωPBE's 4 to 5, reaching 5 and 7 with partly filled d shells. CAM-B3LYP was within about 1 eV in alkali halides and alkaline-earth fluorides. The DFT code gives the levels and the moments. Our own scripts find the band edges, taking levels between the k-mesh's points from a like hybrid of shorter range."}, "notes": ["The DFT code calculated the crystal as relaxed in r²SCAN, with no atom moved, in CAM-B3LYP, which has 19% exact exchange at short range and 65% at long range, with parameters fitted to molecules."], "structure": {"cell": {"a": 18.841, "b": 10.727, "c": 8.648}, "sites": [["Ba", "4a", 0, 0.0845, 0], ["Ba", "4a", 0, 0.3283, 0.3689], ["Ba", "8b", 0.1728, 0.2519, 0.7037], ["B", "4a", 0, 0.3279, 0.7795], ["B", "8b", 0.0652, 0.4167, 0.0112], ["B", "8b", 0.148, 0.2536, 0.1033], ["B", "8b", 0.1627, 0.0993, 0.3143], ["B", "8b", 0.1798, 0.032, 0.0493], ["B", "8b", 0.19, 0.4671, 0.0295], ["O", "4a", 0, 0.2421, 0.6663], ["O", "4a", 0, 0.4761, 0.0544], ["O", "8b", 0.063, 0.369, 0.8481], ["O", "8b", 0.08, 0.3129, 0.1144], ["O", "8b", 0.1224, 0.4878, 0.5188], ["O", "8b", 0.1425, 0.1435, 0.0029], ["O", "8b", 0.1535, 0.0794, 0.4688], ["O", "8b", 0.1652, 0.0014, 0.214], ["O", "8b", 0.1713, 0.2185, 0.262], ["O", "8b", 0.203, 0.3409, 0.0395], ["O", "8b", 0.2434, 0.4471, 0.5291], ["F", "4a", 0, 0.0888, 0.2957]], "relaxed_in": "r²SCAN", "starting_structure": "a measured one from the Crystallography Open Database"}, "values": {"band_gap_by_CAM-B3LYP_in_eV": 9.81}, "notes_on_the_results": {"notes": ["Band gap (CAM-B3LYP): 9.81 eV, direct, at Γ. The valence bands are as high at the zone-boundary point k = (1, 0, 0.5), to within 0.01 eV. r²SCAN's own gap is 5.59 eV, and direct. Here k is in the reciprocal axes of the conventional cell."]}, "run_times": {"this_calculation": ["CAM-B3LYP single point (72 atoms, 9 k-points): 11 min on 32 vCPUs (Intel Xeon).", "The DFT code, double-range-separated hybrid single point with band energies (72 atoms, 9 k-points, bands at 6 k-points): 5.1 min on 32 vCPUs (AMD EPYC).", "Together these used 8.8 vCPU-hours."]}}